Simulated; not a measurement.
{"series": "Permittivity and gap: perovskite CaMO₃, as a (001) film at +1% biaxial strain", "what_changes": "M", "about": "These values are gathered from the members' own records, and the series may have further members that aren't given here. A pair of members is compared in the methods that have both. The methods disagree on it if two put it in opposite orders, each by more than any stated margin, and it's otherwise too close to tell if one is within that margin. Signs are counted likewise. A percentage is null where the mean size is within the margin. Agreement between methods doesn't show that they're right.", "quantities": [{"quantity": "1000 over the static permittivity normal to the film", "methods_and_checks": [{"for": ["Hf", "Zr"], "about": "DFT in VASP at 0 K, in small ordered cells, from structures that the learned potential PET-MAD proposed. Each functional has its own relaxations. A ferroelectric cell's permittivity is that of one frozen domain. So a dopant or strain that makes it more polar can lower it here, and yet raise it at room temperature, by bringing the Curie point nearer. No such permittivity has a check against measurements. Of the checks against measurements that bear on such cells, r²SCAN+rVV10 passed 2 and missed 1, as the members' records say."}, {"for": ["Ti"], "about": "DFT in VASP at 0 K, in small ordered cells, from structures that the learned potential PET-MAD proposed. Each functional has its own relaxations. A ferroelectric cell's permittivity is that of one frozen domain. So a dopant or strain that makes it more polar can lower it here, and yet raise it at room temperature, by bringing the Curie point nearer. No such permittivity has a check against measurements. Of the checks against measurements that bear on such cells, r²SCAN+rVV10 passed 2 and missed 3, as the members' records say. Undoped CaTiO₃'s permittivity in r²SCAN+rVV10 is about 290 to 590 along its axes, against a measured 170 at room temperature (quoted by Železný and others)."}], "members": [{"member": "Hf", "r²SCAN+rVV10": 44.6, "PBEsol": 40.8, "LDA": 43.7}, {"member": "Ti", "note": "By formal charges, its ions' shifts give a polarisation in µC/cm² of 11 in r²SCAN+rVV10, 12.8 in PBEsol and 2.8 in the LDA. In the LDA a direction is too flat to resolve, so the value may be as low as 0. Its own record lists a doubt.", "r²SCAN+rVV10": 6.2, "PBEsol": 6.0, "LDA": 5.8}, {"member": "Zr", "r²SCAN+rVV10": 36.4, "PBEsol": 33.8, "LDA": 37.7}], "agreement": {"margin": 0.5, "all methods": {"on_each_member's_sign": {"agree": 3, "disagree": 0}, "on_each_pair's_order": {"agree": 3, "disagree": 0}}, "PBEsol against r²SCAN+rVV10": {"on_each_member's_sign": {"agree": 3, "disagree": 0}, "on_each_pair's_order": {"agree": 3, "disagree": 0}, "mean_difference": -2.2, "mean_absolute_difference_as_percent_of_the_mean_size": 7.6, "mean_absolute_difference_in_changes_between_members_as_percent_of_their_mean_size": 9.4}, "LDA against r²SCAN+rVV10": {"on_each_member's_sign": {"agree": 3, "disagree": 0}, "on_each_pair's_order": {"agree": 3, "disagree": 0}, "mean_difference": 0.0, "mean_absolute_difference_as_percent_of_the_mean_size": 3.0, "mean_absolute_difference_in_changes_between_members_as_percent_of_their_mean_size": 5.7}}}, {"quantity": "1000 over the mean static permittivity", "methods_and_checks": [{"for": ["Hf", "Zr"], "about": "DFT in VASP at 0 K, in small ordered cells, from structures that the learned potential PET-MAD proposed. Each functional has its own relaxations. A ferroelectric cell's permittivity is that of one frozen domain. So a dopant or strain that makes it more polar can lower it here, and yet raise it at room temperature, by bringing the Curie point nearer. No such permittivity has a check against measurements. Of the checks against measurements that bear on such cells, r²SCAN+rVV10 passed 2 and missed 1, as the members' records say."}, {"for": ["Ti"], "about": "DFT in VASP at 0 K, in small ordered cells, from structures that the learned potential PET-MAD proposed. Each functional has its own relaxations. A ferroelectric cell's permittivity is that of one frozen domain. So a dopant or strain that makes it more polar can lower it here, and yet raise it at room temperature, by bringing the Curie point nearer. No such permittivity has a check against measurements. Of the checks against measurements that bear on such cells, r²SCAN+rVV10 passed 2 and missed 3, as the members' records say. Undoped CaTiO₃'s permittivity in r²SCAN+rVV10 is about 290 to 590 along its axes, against a measured 170 at room temperature (quoted by Železný and others)."}], "members": [{"member": "Hf", "r²SCAN+rVV10": 32.7, "PBEsol": 28.3, "LDA": 30.3}, {"member": "Ti", "note": "By formal charges, its ions' shifts give a polarisation in µC/cm² of 11 in r²SCAN+rVV10, 12.8 in PBEsol and 2.8 in the LDA. In the LDA a direction is too flat to resolve, so the value may be as low as 0. Its own record lists a doubt.", "r²SCAN+rVV10": 4.4, "PBEsol": 5.4, "LDA": 0.2}, {"member": "Zr", "r²SCAN+rVV10": 23.6, "PBEsol": 20.8, "LDA": 23.6}], "agreement": {"margin": 0.4, "all methods": {"on_each_member's_sign": {"agree": 2, "disagree": 0, "too_close_to_tell": 1}, "on_each_pair's_order": {"agree": 3, "disagree": 0}}, "PBEsol against r²SCAN+rVV10": {"on_each_member's_sign": {"agree": 3, "disagree": 0}, "on_each_pair's_order": {"agree": 3, "disagree": 0}, "mean_difference": -2.07, "mean_absolute_difference_as_percent_of_the_mean_size": 13.5, "mean_absolute_difference_in_changes_between_members_as_percent_of_their_mean_size": 19.1}, "LDA against r²SCAN+rVV10": {"on_each_member's_sign": {"agree": 2, "disagree": 0, "too_close_to_tell": 1}, "on_each_pair's_order": {"agree": 3, "disagree": 0}, "mean_difference": -2.2, "mean_absolute_difference_as_percent_of_the_mean_size": 10.9, "mean_absolute_difference_in_changes_between_members_as_percent_of_their_mean_size": 14.8}}}, {"quantity": "the permittivity between fields of ±1 MV/cm normal to the film", "methods_and_checks": [{"for": ["Hf", "Zr"], "about": "DFT in VASP at 0 K, in small ordered cells, from structures that the learned potential PET-MAD proposed. Each functional has its own relaxations. For such cells it has no check against measurements."}, {"for": ["Ti"], "about": "DFT in VASP at 0 K, in small ordered cells, from structures that the learned potential PET-MAD proposed. Each functional has its own relaxations. Of the checks against measurements that bear on such cells, r²SCAN+rVV10 passed none and missed 1, as the members' records say."}], "members": [{"member": "Hf", "r²SCAN+rVV10": 22.4, "PBEsol": 24.5, "LDA": 22.9}, {"member": "Ti", "note": "Its own record lists a doubt.", "r²SCAN+rVV10": 136.0, "PBEsol": 140.0, "LDA": 115.0}, {"member": "Zr", "r²SCAN+rVV10": 27.7, "PBEsol": 29.5, "LDA": 26.6}], "agreement": {"margin": 3.4, "all methods": {"on_each_member's_sign": {"agree": 3, "disagree": 0}, "on_each_pair's_order": {"agree": 3, "disagree": 0}}, "PBEsol against r²SCAN+rVV10": {"on_each_member's_sign": {"agree": 3, "disagree": 0}, "on_each_pair's_order": {"agree": 3, "disagree": 0}, "mean_difference": 2.63, "mean_absolute_difference_as_percent_of_the_mean_size": 4.2, "mean_absolute_difference_in_changes_between_members_as_percent_of_their_mean_size": 1.9}, "LDA against r²SCAN+rVV10": {"on_each_member's_sign": {"agree": 3, "disagree": 0}, "on_each_pair's_order": {"agree": 3, "disagree": 0}, "mean_difference": -7.2, "mean_absolute_difference_as_percent_of_the_mean_size": 12.1, "mean_absolute_difference_in_changes_between_members_as_percent_of_their_mean_size": 18.9}}}, {"quantity": "the gap, in eV", "methods_and_checks": ["DFT in VASP at 0 K, in small ordered cells, from structures that the learned potential PET-MAD proposed. Each functional has its own relaxations, but for the hybrids and any G₀W₀, which are on the r²SCAN+rVV10 structures. Of the checks against measurements that bear on such cells, HSE06 passed 1 and missed none, as the members' records say."], "members": [{"member": "Hf", "r²SCAN+rVV10": 5.04, "PBEsol": 4.44, "LDA": 4.42, "HSE06": 6.15, "dielectric-dependent hybrid": 6.68}, {"member": "Ti", "note": "Its own record lists a doubt.", "r²SCAN+rVV10": 2.92, "PBEsol": 2.56, "LDA": 2.38, "HSE06": 4.07, "dielectric-dependent hybrid": 4.0}, {"member": "Zr", "r²SCAN+rVV10": 4.57, "PBEsol": 4.01, "LDA": 4.04, "HSE06": 5.66, "dielectric-dependent hybrid": 6.08}], "agreement": {"margin": 0.02, "all methods": {"on_each_member's_sign": {"agree": 3, "disagree": 0}, "on_each_pair's_order": {"agree": 3, "disagree": 0}}, "PBEsol against r²SCAN+rVV10": {"on_each_member's_sign": {"agree": 3, "disagree": 0}, "on_each_pair's_order": {"agree": 3, "disagree": 0}, "mean_difference": -0.507, "mean_absolute_difference_as_percent_of_the_mean_size": 12.1, "mean_absolute_difference_in_changes_between_members_as_percent_of_their_mean_size": 11.3}, "LDA against r²SCAN+rVV10": {"on_each_member's_sign": {"agree": 3, "disagree": 0}, "on_each_pair's_order": {"agree": 3, "disagree": 0}, "mean_difference": -0.563, "mean_absolute_difference_as_percent_of_the_mean_size": 13.5, "mean_absolute_difference_in_changes_between_members_as_percent_of_their_mean_size": 4.2}, "HSE06 against r²SCAN+rVV10": {"on_each_member's_sign": {"agree": 3, "disagree": 0}, "on_each_pair's_order": {"agree": 3, "disagree": 0}, "mean_difference": 1.12, "mean_absolute_difference_as_percent_of_the_mean_size": 26.7, "mean_absolute_difference_in_changes_between_members_as_percent_of_their_mean_size": 2.8}, "dielectric-dependent hybrid against r²SCAN+rVV10": {"on_each_member's_sign": {"agree": 3, "disagree": 0}, "on_each_pair's_order": {"agree": 3, "disagree": 0}, "mean_difference": 1.41, "mean_absolute_difference_as_percent_of_the_mean_size": 33.8, "mean_absolute_difference_in_changes_between_members_as_percent_of_their_mean_size": 26.4}}}]}